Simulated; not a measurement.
{"formula": "Ba3Sn5", "space_group": "Cmcm", "property": "Mössbauer parameters", "of": {"nucleus": "119Sn"}, "method": {"name": "r²SCAN", "program": "dft", "known_error": "In our tests its isomer shifts missed 27 measured ones by 0.12 mm/s on average, and its splittings were typically a quarter off, and too large for tin(II)."}, "notes": ["The parameters are for atoms at rest. Velocities are for the γ ray of 23.87 keV. The splitting has the sign of eQVzz, for the excited level's tabulated quadrupole moment Q of −132 mb (Stone, IAEA, INDC(NDS)-0833, 2021). A site's number counts its element's sites in the structure's order.", "The isomer shift is against CaSnO₃ or SnO₂, from the density at the nucleus by a straight line that is fitted to the measured shifts of 27 sites. How well it ranks similar crystals hasn't been tested.", "Spin–orbit coupling is left out, which can move the gradients at and beside Sn. In our tests it moved some heavy elements' by next to nothing, and Bi's in Bi₂Se₃ by over half."], "values": {"sites": {"Sn1": {"isomer_shift_mm_per_s": 2.32, "quadrupole_splitting_mm_per_s": 0.61, "Vzz_1e21_V_per_m2": -7.37, "asymmetry": 0.13, "Vzz_axis": "along c"}, "Sn2": {"isomer_shift_mm_per_s": 2.23, "quadrupole_splitting_mm_per_s": 1.09, "Vzz_1e21_V_per_m2": -12.2, "asymmetry": 0.7, "Vzz_axis": "at 58° to its shortest bond (to Sn)"}, "Sn3": {"isomer_shift_mm_per_s": 2.22, "quadrupole_splitting_mm_per_s": 0.36, "Vzz_1e21_V_per_m2": -4.38, "asymmetry": 0.1, "Vzz_axis": "at 58° to its shortest bond (to Sn)"}}, "mean_isomer_shift_mm_per_s": 2.25}, "structure": {"cell": {"a": 11.116, "b": 9.123, "c": 11.231}, "sites": [["Ba", "4c", 0, 0.1506, 0.25], ["Ba", "8e", 0.2946, 0, 0], ["Sn", "4c", 0, 0.5542, 0.25], ["Sn", "8f", 0, 0.194, 0.5618], ["Sn", "8g", 0.1906, 0.7876, 0.25]], "relaxed_in": "r²SCAN", "starting_structure": "a measured one from the Crystallography Open Database"}, "ground_state": {"method": "r²SCAN", "program": "dft", "energy_above_hull_meV_per_atom": 11, "magnetic_order": "none"}, "notes_on_the_results": {"notes": ["By Löwdin's projections, Sn1's valence shell holds 1.46 s and 2.61 p electrons, of which the p orbital along the axis of Vzz holds 0.93 electrons, and the two across it 0.84 each on average; Sn2's valence shell holds 1.44 s and 2.68 p electrons, of which the p orbital along the axis of Vzz holds 1.01 electrons, and the two across it 0.83 each on average; Sn3's valence shell holds 1.45 s and 2.73 p electrons, of which the p orbital along the axis of Vzz holds 0.98 electrons, and the two across it 0.87 each on average. These counts move charge from anions to cations, so they compare only between sites with like neighbours, and to about 0.03 electron. In our tests an imbalance of under 0.2 electron followed the gradient poorly. In a few test crystals an s electron was worth about +3.6 mm/s of shift, and a p electron −0.4."]}, "run_times": {"this_property": ["r²SCAN single point with electric field gradients, 2 runs (16 atoms): 14 s (192 k-points) and 26 s (360 k-points) on 16 vCPUs (AMD EPYC).", "r²SCAN single point (16 atoms, 192 k-points): 30 s on 16 vCPUs (AMD EPYC).", "Together these used 19 vCPU-minutes."]}}